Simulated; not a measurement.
{"formula": "La12Fe6Sb", "space_group": "Im-3", "property": "Mössbauer parameters", "of": {"nucleus": "121Sb"}, "method": {"name": "r²SCAN", "program": "dft", "known_error": "In our tests its isomer shifts missed 16 measured ones by 0.5 mm/s on average, and its quadrupole couplings missed 83 measured ones of various elements, three of them Sb's, by 10% in the median."}, "notes": ["The parameters are for atoms at rest. Velocities are for the γ ray of 37.13 keV. The coupling is eQVzz, for the ground level's tabulated quadrupole moment Q of −543 mb (Stone, IAEA, INDC(NDS)-0833, 2021).", "The hyperfine field rests on the calculated magnetic order, leaves out its orbital and dipolar parts, and isn't given as a value. At Sb in Pd₂MnSb it was 15% too large (Phys. Rev. C 13, OSTI 7362589).", "The isomer shift is against InSb, from the density at the nucleus by a straight line that is fitted to the measured shifts of 16 sites. In our tests that line put InSb itself at +0.47 mm/s, and not at zero. How well it ranks similar crystals hasn't been tested.", "Spin–orbit coupling is left out, which can move the gradients at and beside Sb. In our tests it moved some heavy elements' by next to nothing, and Bi's in Bi₂Se₃ by over half.", "The gradients are those of the magnetic state, whose order, uneven filling of the orbitals or slight distortion can give a site a gradient or an asymmetry that the structure's symmetry forbids.", "The remaining notes are on the crystal's structure and ground state.", "r²SCAN puts the magnetic metals Cr, Fe and Co too low in energy beside many of their compounds, so one that has been made can seem unstable, most of all where that element is among its competing phases.", "A non-collinear magnetic order, of which none was calculated, may be lower.", "r²SCAN can give a metal moments that are too large, or that the real one lacks, and can choose the wrong order."], "caution": "The crystal's structure or ground state is in some doubt; see the notes after the results.", "structure": {"cell": {"a": 10.323}, "sites": [["La", "24g", 0, 0.1961, 0.3014], ["Fe", "12e", 0.1063, 0, 0.5], ["Sb", "2a", 0, 0, 0]], "relaxed_in": "r²SCAN", "starting_structure": "a guess, made by putting other elements into a known structure and scaling its cell"}, "values": {"sites": {"Sb": {"isomer_shift_mm_per_s": 1.07, "quadrupole_coupling_mm_per_s": -0.79, "Vzz_1e21_V_per_m2": 1.79, "asymmetry": 0.73, "Vzz_axis": "along ⟨100⟩", "contact_hyperfine_field_T": null}}}, "ground_state": {"method": "r²SCAN", "program": "dft", "energy_above_hull_meV_per_atom": 177, "magnetic_order": "antiferromagnetic", "kind_of_order_is_decided_in_this_method": false}, "notes_on_the_results": {"notes": ["At Sb the calculation gives a contact hyperfine field of size 0.7 T.", "By Löwdin's projections, Sb's valence shell holds 1.61 s and 3.87 p electrons, of which the p orbital along the axis of Vzz holds 1.29 electrons, and the two across it 1.29 each on average. These counts move charge from anions to cations, so they compare only between sites with like neighbours, and to about 0.03 electron. In our tests an imbalance of under 0.2 electron followed the gradient poorly. In a few test crystals an s electron was worth about −19 mm/s of shift, and a p electron +1.", "The structure's symmetry would allow no gradient at Sb, but the magnetic order, or a distortion too slight to be shown, breaks that symmetry.", "The remaining notes are on the crystal's structure and ground state.", "The magnetic order is undecided, since the lowest states are too close to rank with confidence.", "In its magnetic order, a distortion strains the crystal by up to 0.8% and shifts atoms by up to 0.04 Å, which is averaged out in the structure that is given."]}, "run_times": {"this_property": ["r²SCAN single point with electric field gradients, 2 runs (38 atoms, spin-polarised): 6.5 min (54 k-points) and 16 min (96 k-points) on 16 vCPUs (Intel Xeon).", "r²SCAN single point (38 atoms, 108 k-points, spin-polarised): 15 min on 16 vCPUs (Intel Xeon).", "Together these used 9.9 vCPU-hours."]}}